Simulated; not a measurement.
{"material": "amorphous SiO₂/largely crystalline HfO₂ with an oxide layer of 75% Sc and 25% Bi", "family": "dipole layers between amorphous silica and largely crystalline hafnia", "design": {"dopant": "Bi", "codopant": "Sc", "share": 75}, "added_cations_1e14_per_cm2": {"Bi": 1.81, "Sc": 5.44}, "method": "Learned potentials made this structure. NEP89 quenched the two films, and PET-MAD relaxed them, and then, with every mass set to 25 u, melted the middle of the stack at 5000 K, held it at 3200 K for 4.5 ps, cooled it to 1400 K in 9 ps and then to 100 K, and relaxed it. r²SCAN at 500 eV (PAW, Γ point, dipole correction) then relaxed it for up to 12 steps, towards 0.12 eV/Å. Atoms tagged 0 stayed where the potentials put them, and those tagged 2 moved as one body. The undoped stacks' and crystalline oxides' values were calculated beforehand in the DFT code, with the same PAW files. A threshold shift is the vacuum step of a blank, which is the same stack with a layer of HfO₂, less this stack's.", "check_against_measurements": "This method missed its check: for six elements, differences between mean shifts were 0.32 V off, where 0.25 was allowed and predicting no change gives 0.44. That supports a large change's direction, and not its size. The other quantities are unchecked. No measured shift was compared for Bi. Measured with Sc alone, in other stacks: −0.05 V for a whole film of its oxide, with fixed charge taken out (Adachi et al., ECS Transactions 11(4), 157, 2007).", "limits": "There is no silicon channel, gate metal or fixed charge, and the layer was put at the interface by hand. The potentials have no explicit long-range electrostatics. PET-MAD's energies favour large dipoles more than r²SCAN's do, so it probably exaggerates differences between layers. The slab's free faces can set its gap. The melt's height is fixed by an assumed volume for each oxide, which the added thickness mostly repeats.", "note": "This is one small glass. Its step scatters from glass to glass by 0.6 to 1.2 V, depending on the layer, so only the mean of many is a prediction. A state's shares are as the DFT code divides it among the atoms, and another division would give other shares.", "zero_of_the_shifts": "The blank only adds HfO₂ to HfO₂, which should shift nothing, yet its vacuum step lies 0.26 ± 0.05 V from that of the stack with no layer, for an unknown cause. So the zero of these shifts is unsure by about that much, and those from the blank were mostly more negative than the measured ones.", "threshold_shift_of_all_cells_V": {"mean": -0.292, "standard_error": 0.066, "cells": 126, "mean_from_the_stack_with_no_layer": -0.022}, "r2SCAN": {"vacuum_step_hafnia_less_silica_eV": -0.961, "slab_gap_eV": 3.824, "highest_filled_state_shares": {"Si": 0.0, "O": 0.95, "Hf": 0.05, "Sc": 0.0, "Bi": 0.0}, "lowest_empty_state_shares": {"Si": 0.02, "O": 0.4, "Hf": 0.04, "Sc": 0.11, "Bi": 0.43}, "threshold_shift_V": -0.834, "largest_force_left_eV_per_angstrom": 0.089, "dopants": {"Bi": {"effective_coordination_number": 3.65, "oxygen_bond_angstrom": 2.199, "share_of_its_oxygens_on_Si": 0.38, "share_of_its_oxygens_on_Hf": 0.5}, "Sc": {"effective_coordination_number": 4.86, "oxygen_bond_angstrom": 2.083, "share_of_its_oxygens_on_Si": 0.29, "share_of_its_oxygens_on_Hf": 0.71}}, "Si_O_Si_bridges": 43, "oxygens_on_one_Si": 10, "O_O_bonds": 0}, "structure_from_the_learned_potentials": {"cell_angstrom": [10.5, 10.5, 29.0], "elements": "Si O O Si O O Si O O O O O O O O O O O Si Si O Si O O O O Si Si O O Si O O Si Si O Si O Si Si O O O O Si Si O O O O O O O Si Si O O O Si Si Si O O Si O O O Si O O O Si O O O O Hf O O O O Hf O O O O Hf O O O O O O Hf O Hf O O Hf O O O O Hf Hf Hf Hf Hf O Hf Hf Hf Hf O Hf Hf Hf O Hf O O O O Hf O Hf O O O O O O O O O O Hf O O Hf O Hf O O Sc Sc O Sc O O Bi O O O Bi O O O O O Sc O Sc Sc", "tags": "00100110100011011001000010011011101100100111100001101101110010010111010111121121111211222212122221221222112121112122112211122111221212221122211211111111111111111111", "positions_angstrom": [[9.808, 4.388, 6.092], [6.827, 3.411, 7.886], [9.767, 6.177, 11.825], [0.954, 9.727, 6.54], [6.502, 7.398, 5.544], [4.991, 6.886, 9.929], [3.017, 4.51, 9.289], [2.878, 5.903, 8.448], [8.699, 7.524, 9.865], [0.759, 0.532, 5.554], [5.803, 4.938, 6.096], [9.678, 7.114, 7.547], [5.436, 6.083, 12.416], [4.563, 0.773, 11.579], [9.866, 4.404, 7.707], [2.994, 8.311, 9.355], [9.99, 1.454, 11.759], [4.779, 7.23, 7.381], [6.358, 0.833, 6.528], [8.828, 0.387, 11.338], [8.28, 4.0, 5.698], [10.03, 7.358, 5.984], [0.396, 3.266, 5.599], [7.738, 0.859, 7.426], [6.163, 4.657, 10.25], [0.888, 8.255, 5.858], [6.811, 3.658, 6.289], [10.138, 7.053, 10.503], [2.337, 10.02, 11.276], [4.859, 0.7, 7.244], [0.104, 4.495, 9.118], [3.044, 7.611, 11.988], [5.67, 2.812, 12.718], [3.263, 0.778, 7.678], [5.84, 3.478, 9.167], [3.554, 4.874, 10.804], [3.914, 7.117, 8.724], [10.159, 9.804, 7.562], [5.929, 1.704, 11.578], [6.037, 6.415, 6.739], [4.265, 3.652, 8.705], [0.223, 3.77, 12.618], [6.033, 2.137, 10.014], [1.571, 3.778, 9.216], [5.023, 5.601, 10.92], [0.844, 1.93, 6.404], [7.196, 6.24, 7.897], [6.655, 10.052, 5.546], [10.175, 5.834, 5.418], [2.13, 2.031, 11.614], [0.403, 6.023, 9.529], [2.39, 1.992, 6.967], [0.695, 8.208, 10.783], [3.079, 0.889, 10.906], [7.415, 8.677, 5.941], [9.01, 9.557, 12.258], [9.563, 3.971, 10.266], [3.186, 1.011, 9.29], [9.21, 0.554, 8.073], [8.287, 7.394, 8.316], [0.753, 2.164, 12.482], [6.299, 2.237, 5.683], [8.869, 8.301, 5.296], [2.299, 8.473, 10.842], [10.222, 1.77, 7.604], [8.242, 4.302, 12.7], [7.326, 0.894, 11.806], [4.625, 6.072, 16.038], [7.6, 8.695, 7.583], [8.969, 0.324, 9.689], [2.43, 9.941, 7.208], [9.528, 4.56, 11.779], [9.162, 0.454, 14.74], [8.008, 6.92, 17.834], [3.638, 2.676, 15.505], [6.33, 9.026, 23.692], [10.175, 2.874, 17.885], [10.351, 7.902, 19.711], [2.832, 9.029, 23.694], [8.447, 4.179, 17.759], [10.003, 0.024, 20.069], [8.758, 8.992, 14.186], [6.345, 0.056, 20.156], [4.577, 6.624, 21.69], [3.364, 5.231, 16.622], [8.069, 9.346, 18.728], [4.575, 2.626, 23.266], [9.828, 6.588, 23.651], [1.078, 9.348, 21.881], [2.828, 3.774, 23.704], [1.177, 4.126, 18.479], [6.326, 1.333, 23.637], [2.954, 5.42, 20.045], [2.829, 10.463, 22.161], [1.071, 1.378, 21.681], [6.33, 10.464, 22.164], [4.574, 1.373, 21.68], [0.478, 6.538, 17.435], [9.83, 10.468, 22.167], [9.83, 9.031, 23.699], [9.548, 5.478, 19.986], [4.58, 9.346, 21.875], [8.079, 1.377, 21.685], [4.58, 7.88, 23.271], [1.172, 9.444, 19.427], [8.172, 0.775, 19.498], [1.076, 2.626, 23.271], [7.645, 0.908, 15.9], [6.323, 3.775, 23.694], [9.271, 5.742, 16.798], [7.743, 3.938, 19.587], [1.093, 6.134, 19.419], [8.081, 7.88, 23.272], [1.199, 1.868, 16.961], [6.327, 5.214, 22.17], [2.827, 5.215, 22.176], [4.697, 0.967, 19.465], [2.915, 0.013, 19.974], [1.079, 7.882, 23.276], [9.827, 1.335, 23.642], [10.321, 3.97, 16.121], [6.145, 7.876, 19.612], [8.735, 1.295, 17.529], [9.829, 5.218, 22.177], [8.082, 6.626, 21.689], [2.634, 3.416, 17.112], [5.094, 10.276, 17.805], [9.296, 2.622, 19.687], [8.079, 4.1, 21.884], [8.083, 9.349, 21.879], [2.481, 7.745, 19.115], [2.829, 6.587, 23.647], [2.606, 10.149, 15.457], [2.824, 1.333, 23.632], [1.078, 4.101, 21.889], [6.332, 6.584, 23.642], [8.348, 7.555, 19.702], [6.197, 5.25, 20.002], [4.574, 4.097, 21.879], [8.077, 2.628, 23.271], [9.826, 3.777, 23.703], [4.614, 6.627, 19.516], [3.832, 2.204, 18.103], [1.075, 6.629, 21.693], [4.013, 0.781, 16.315], [9.347, 3.572, 14.457], [6.603, 2.357, 19.27], [7.13, 5.739, 13.759], [4.167, 7.224, 14.947], [0.831, 1.802, 14.037], [1.738, 8.09, 16.272], [8.774, 5.626, 14.909], [5.711, 5.108, 15.238], [7.627, 2.811, 15.076], [4.797, 8.068, 13.125], [7.27, 7.659, 13.707], [7.426, 9.358, 15.852], [5.698, 1.062, 15.32], [0.041, 8.645, 15.025], [0.926, 9.65, 17.486], [6.487, 8.642, 17.647], [5.132, 6.876, 17.405], [0.76, 0.437, 15.529], [5.512, 2.98, 14.654]]}, "structure_after_r2SCAN": {"cell_angstrom": [10.5, 10.5, 29.0], "elements": "Si O O Si O O Si O O O O O O O O O O O Si Si O Si O O O O Si Si O O Si O O Si Si O Si O Si Si O O O O Si Si O O O O O O O Si Si O O O Si Si Si O O Si O O O Si O O O Si O O O O Hf O O O O Hf O O O O Hf O O O O O O Hf O Hf O O Hf O O O O Hf Hf Hf Hf Hf O Hf Hf Hf Hf O Hf Hf Hf O Hf O O O O Hf O Hf O O O O O O O O O O Hf O O Hf O Hf O O Sc Sc O Sc O O Bi O O O Bi O O O O O Sc O Sc Sc", "tags": "00100110100011011001000010011011101100100111100001101101110010010111010111121121111211222212122221221222112121112122112211122111221212221122211211111111111111111111", "positions_angstrom": [[9.808, 4.388, 6.092], [6.827, 3.411, 7.886], [9.717, 6.043, 11.794], [0.954, 9.727, 6.54], [6.502, 7.398, 5.544], [4.997, 6.834, 9.91], [3.012, 4.502, 9.272], [2.878, 5.903, 8.448], [8.717, 7.496, 9.863], [0.759, 0.532, 5.554], [5.803, 4.938, 6.096], [9.678, 7.114, 7.547], [5.447, 5.993, 12.378], [4.608, 0.636, 11.512], [9.866, 4.404, 7.707], [2.998, 8.296, 9.374], [10.036, 1.333, 11.718], [4.779, 7.23, 7.381], [6.358, 0.833, 6.528], [8.856, 0.284, 11.294], [8.28, 4.0, 5.698], [10.03, 7.358, 5.984], [0.396, 3.266, 5.599], [7.738, 0.859, 7.426], [6.151, 4.588, 10.256], [0.888, 8.255, 5.858], [6.811, 3.658, 6.289], [10.134, 6.982, 10.521], [2.301, 9.979, 11.262], [4.859, 0.7, 7.244], [0.126, 4.45, 9.093], [3.131, 7.597, 12.0], [5.707, 2.72, 12.592], [3.263, 0.778, 7.678], [5.834, 3.434, 9.158], [3.522, 4.852, 10.793], [3.914, 7.117, 8.724], [10.159, 9.804, 7.562], [5.961, 1.588, 11.486], [6.037, 6.415, 6.739], [4.265, 3.652, 8.705], [0.298, 3.668, 12.505], [6.032, 2.049, 9.931], [1.59, 3.741, 9.155], [5.006, 5.546, 10.897], [0.844, 1.93, 6.404], [7.196, 6.24, 7.897], [6.655, 10.052, 5.546], [10.175, 5.834, 5.418], [2.2, 1.978, 11.578], [0.402, 5.97, 9.533], [2.39, 1.992, 6.967], [0.729, 8.081, 10.869], [3.11, 0.803, 10.886], [7.415, 8.677, 5.941], [9.029, 9.398, 12.111], [9.589, 3.855, 10.192], [3.194, 0.98, 9.281], [9.21, 0.554, 8.073], [8.287, 7.394, 8.316], [0.808, 2.06, 12.412], [6.299, 2.237, 5.683], [8.869, 8.301, 5.296], [2.322, 8.415, 10.878], [10.222, 1.77, 7.604], [8.273, 4.037, 12.568], [7.353, 0.786, 11.74], [4.753, 5.814, 15.869], [7.6, 8.695, 7.583], [8.97, 0.281, 9.657], [2.43, 9.941, 7.208], [9.557, 4.416, 11.704], [9.266, 0.173, 14.554], [8.151, 6.622, 17.624], [3.753, 2.382, 15.32], [6.509, 8.699, 23.437], [10.333, 2.594, 17.673], [10.513, 7.599, 19.484], [3.011, 8.702, 23.439], [8.589, 3.878, 17.54], [10.17, -0.291, 19.816], [8.85, 8.72, 14.02], [6.518, -0.262, 19.898], [4.755, 6.297, 21.434], [3.494, 4.961, 16.429], [8.236, 9.041, 18.475], [4.754, 2.299, 23.01], [10.007, 6.26, 23.395], [1.257, 9.021, 21.625], [3.007, 3.447, 23.448], [1.323, 3.845, 18.255], [6.505, 1.006, 23.381], [3.134, 5.111, 19.786], [3.008, 10.136, 21.905], [1.25, 1.051, 21.426], [6.509, 10.137, 21.908], [4.753, 1.046, 21.425], [0.614, 6.254, 17.186], [10.008, 10.141, 21.911], [10.009, 8.704, 23.443], [9.723, 5.166, 19.731], [4.758, 9.019, 21.619], [8.258, 1.05, 21.429], [4.759, 7.553, 23.015], [1.339, 9.136, 19.182], [8.35, 0.456, 19.252], [1.255, 2.299, 23.015], [7.754, 0.629, 15.708], [6.502, 3.448, 23.438], [9.398, 5.455, 16.589], [7.897, 3.609, 19.35], [1.255, 5.836, 19.175], [8.26, 7.553, 23.016], [1.371, 1.584, 16.773], [6.506, 4.887, 21.914], [3.006, 4.888, 21.921], [4.866, 0.642, 19.224], [3.084, -0.314, 19.726], [1.258, 7.555, 23.02], [10.005, 1.008, 23.386], [10.443, 3.696, 15.923], [6.327, 7.563, 19.418], [8.922, 0.987, 17.286], [10.007, 4.89, 21.922], [8.261, 6.299, 21.433], [2.804, 3.129, 16.937], [5.222, 9.961, 17.555], [9.453, 2.314, 19.461], [8.258, 3.773, 21.628], [8.261, 9.022, 21.623], [2.604, 7.445, 18.837], [3.008, 6.26, 23.392], [2.696, 9.884, 15.178], [3.003, 1.006, 23.376], [1.256, 3.774, 21.633], [6.51, 6.257, 23.386], [8.515, 7.254, 19.479], [6.361, 4.922, 19.756], [4.753, 3.77, 21.623], [8.256, 2.301, 23.015], [10.005, 3.45, 23.448], [4.806, 6.296, 19.296], [4.01, 1.916, 17.9], [1.253, 6.302, 21.438], [4.123, 0.476, 16.082], [9.427, 3.294, 14.303], [6.771, 2.032, 18.993], [7.19, 5.508, 13.579], [4.303, 7.028, 14.859], [0.832, 1.703, 13.968], [1.838, 7.786, 16.029], [8.846, 5.362, 14.724], [5.821, 4.854, 15.063], [7.714, 2.535, 14.944], [4.937, 7.992, 13.109], [7.341, 7.442, 13.52], [7.527, 9.079, 15.652], [5.805, 0.772, 15.089], [0.128, 8.323, 14.804], [1.062, 9.368, 17.236], [6.631, 8.342, 17.454], [5.315, 6.558, 17.227], [0.861, 0.173, 15.363], [5.616, 2.731, 14.532]]}, "run_times": ["melt and quench of 2 cells with the learned potential PET-MAD, 64 runs (164 atoms): 3,296 to 5,388 s each on 4 vCPUs (AMD EPYC).", "r²SCAN relaxation, 126 runs (164 atoms): 92 to 1,962 s each on 16 vCPUs (AMD EPYC, Intel Xeon).", "HSE06 single point, 4 runs (164 atoms): 405 to 858 s each on 16 vCPUs (AMD EPYC, Intel Xeon)."]}